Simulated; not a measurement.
{"formula": "Yb(OH)2Cl", "space_group": "P2_1/m", "property": "dielectric response", "method": {"name": "r²SCAN+rVV10 finite displacements for the vibrations and the Born charges, by forces and Berry phases, and HSE06 perturbation theory for the electronic permittivity, at 0 K, in its magnetic order", "program": "dft", "known_error": "In our tests of this method on magnetic insulators in which HSE06 gave a value, most of them with a U, the electronic permittivity was typically 5% from the measured one (12 crystals, whose mean errors reached 10%), and the static one typically 7% (15, many measured at room temperature, whose mean errors reached 21%), but no tested crystal was molecular or hydrogen-bonded or was made of layers or chains."}, "notes": ["Perturbation theory here doesn't take r²SCAN with spin, so the electronic permittivity is HSE06's, on the same structure.", "Harmonic stretches of bonds to H lie several per cent above the real ones.", "Any group that turns in the real crystal, and would add to the static permittivity, is held here in one orientation.", "The indices and the reflectance, at normal incidence, hold well below the gap and above the vibrations, and the polarisability is by Clausius and Mossotti's relation. A single permittivity is a mean over directions, and the single index and the reflectance follow from the mean electronic permittivity. The principal indices are listed lowest first, and the birefringence is their spread.", "Tensors have x along a and y in the plane of a and b, and a Born tensor is that of the atom at its site's listed position, with a row for each direction of the field. An element's sites are numbered in the structure's order.", "The listed frequencies are harmonic, at Γ and transverse, with each degenerate set given once. Stability away from Γ wasn't calculated.", "The values leave out spin–orbit coupling.", "The remaining notes are on the crystal's structure and ground state.", "r²SCAN binds trivalent Yb too weakly, by about 0.6 eV for each Yb atom beyond its usual error, and divalent YbCl₂ by 0.4, in our tests against measurement. It also puts Yb's filled 4f levels too high, which narrows the gap of a compound of divalent Yb or closes it.", "Beside the open 4f shell of trivalent Ce, Eu or Yb, the gap in r²SCAN+rVV10 usually opens at the 4f levels, and was 4 to 8 times too narrow in our tests on five oxides.", "r²SCAN+rVV10 can choose the wrong magnetic order, or give one to a crystal that really has none."], "caution": "Some of these results are doubtful; see the notes after them.", "values": {"static_permittivity": 10.2, "electronic_permittivity": 3.29, "ionic_permittivity": 6.87, "refractive_index": 1.81, "principal_refractive_indices": [1.766, 1.835, 1.839], "birefringence": 0.073, "reflectance_below_the_gap": 0.084, "electronic_polarisability_Å3_per_formula_unit": 7.0, "static_permittivity_tensor": [[9.37, 0, 0.27], [0, 13.8, 0], [0.27, 0, 7.29]], "electronic_permittivity_tensor": [[3.16, 0, -0.1], [0, 3.38, 0], [-0.1, 0, 3.32]], "born_charges_e": [{"site": "Yb", "mean": 3.69, "tensor": [[3.69, 0, -0.09], [0, 4.21, 0], [-0.16, 0, 3.18]]}, {"site": "O1", "mean": -1.74, "tensor": [[-1.87, 0, 0.28], [0, -1.79, 0], [0.23, 0, -1.56]]}, {"site": "O2", "mean": -1.67, "tensor": [[-1.71, 0, -0.32], [0, -1.93, 0], [-0.17, 0, -1.38]]}, {"site": "H1", "mean": 0.53, "tensor": [[0.34, 0, 0.02], [0, 0.57, 0], [0.05, 0, 0.67]]}, {"site": "H2", "mean": 0.52, "tensor": [[0.49, 0, -0.11], [0, 0.4, 0], [-0.14, 0, 0.67]]}, {"site": "Cl", "mean": -1.33, "tensor": [[-0.95, 0, 0.21], [0, -1.46, 0], [0.19, 0, -1.58]]}], "infrared_active_frequencies_cm-1": [112, 124, 186, 267, 287, 328, 362, 395, 465, 589, 751, 756, 824, 3668, 3681], "permittivity_that_each_adds": [1.23, 2.14, 1.11, 0.75, 0.6, 0.15, 0.13, 0.07, 0.04, 0.45, 0.0, 0.18, 0.03, 0.0, 0.02], "other_optical_frequencies_cm-1": [103, 104, 141, 154, 160, 203, 322, 322, 383, 387, 425, 446, 621, 746, 759, 845, 3668, 3684], "highest_polar_longitudinal_frequency_cm-1": 3712}, "structure": {"cell": {"a": 6.097, "b": 3.532, "c": 6.545, "beta": 105.83}, "sites": [["Yb", "2e", 0.2162, 0.25, 0.3903], ["O", "2e", 0.0492, 0.25, 0.6628], ["O", "2e", 0.6062, 0.25, 0.4104], ["H", "2e", 0.1424, 0.25, 0.8087], ["H", "2e", 0.6257, 0.25, 0.2683], ["Cl", "2e", 0.7269, 0.25, 0.925]], "relaxed_in": "r²SCAN+rVV10", "starting_structure": "a measured one from the Crystallography Open Database"}, "ground_state": {"method": "r²SCAN+rVV10", "program": "dft", "energy_above_hull_meV_per_atom": 0, "magnetic_order": "antiferromagnetic"}, "notes_on_the_results": {"notes": ["Light that passes straight through the layers has indices of 1.778 and 1.839, which differ by 0.061.", "For a field straight across the layers the static permittivity is 7.29. Of the 6.87 that the ions add to the mean permittivity, 2.14 comes from the vibration at 124 cm⁻¹ (kinetic energy 84% Cl and 16% Yb), 1.23 from that at 112 cm⁻¹ (82% Cl and 16% Yb) and 1.11 from that at 186 cm⁻¹ (77% Cl and 19% Yb). The polar vibrations' mean frequency, weighted by what each adds and taken over inverse squares, is 154 cm⁻¹.", "The lowest optical vibration's kinetic energy is 91% Yb, and the highest one's 94% H.", "Where the gap without exact exchange is narrow or closed, as it is here, HSE06's electronic permittivity can be far off.", "The structure's symmetry forbids piezoelectricity.", "For comparison, the crystal was relaxed again and calculated wholly in PBEsol, with a U of 5.4 eV on Yb, without dispersion forces. Its volume there is 0.8% smaller. Its gap on the k-mesh is then 1.13 eV. That gives a mean electronic permittivity of 3.82 and a static one of 11.2, with the lowest vibration at 100 cm⁻¹. That relaxation, and any run in PBEsol with phonons or Berry phases, count in this record's times, but not in its values."]}, "run_times": {"this_property": ["r²SCAN+rVV10 finite-difference Γ-point phonons with their ground state (12 atoms, 280 k-points, spin-polarised): 54 min on 16 vCPUs (AMD EPYC).", "r²SCAN+rVV10 single point with Berry-phase polarisation, 25 runs (12 atoms, 396 k-points, spin-polarised): 78 s to 2.5 min each on 16 vCPUs (AMD EPYC), summing to 45 min.", "HSE06 single point (12 atoms, 54 k-points, spin-polarised): 3.6 min on 16 vCPUs (AMD EPYC).", "HSE06 DFPT permittivity and Born charges with their ground state (12 atoms, 54 k-points, spin-polarised): 19 min on 16 vCPUs (AMD EPYC).", "PBEsol+U single point, 4 runs (12 atoms, spin-polarised): from 9 s (36 k-points, light settings) to 35 s (72 k-points) on 4 vCPUs (AMD EPYC), summing to 72 s.", "PBEsol+U search for the lowest filling of the orbitals, 2 runs (12 atoms, 16 k-points, spin-polarised, light settings): 6 to 24 s each on 4 vCPUs (AMD EPYC).", "PBEsol+U relaxation, 2 runs (12 atoms, spin-polarised): 43 s (294 k-points, 2 steps) and 72 s (72 k-points, 12 steps) on 16 vCPUs (AMD EPYC).", "PBEsol+U single point with band energies, 2 runs (12 atoms, 294 k-points, spin-polarised): 22 s (bands at 138 k-points) and 25 s (bands at 10 k-points) on 16 vCPUs (AMD EPYC).", "PBEsol+U DFPT Γ-point phonons, permittivity and Born charges with their ground state (12 atoms, 160 k-points, 640-point k-mesh for the field's response in a reduced basis, 896-point k-mesh for the sum of the electric susceptibility, spin-polarised): 12 min on 16 vCPUs (AMD EPYC).", "Together these used 36 vCPU-hours."]}}